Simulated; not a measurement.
{"reaction": "HfBr3 → HfBr2 + Br", "what": "Loss of Br from hafnium tribromide as a radical, in the gas", "about": "Each species is calculated as one uncharged molecule in vacuum, in its lowest form found, whatever its form in a real solid, liquid or vapour. Molecules are chosen to fill series, and some have never been made.", "series": ["Loss of Br from MBr3 as a radical, in the gas", "Loss of X from HfX3 as a radical, in the gas", "Loss of Br from HfBrₙ as a radical, in the gas"], "method": {"program": "The DFT code, in Gaussian basis sets, with all electrons and scalar relativity (X2C).", "structures": "Shapes, conformers and spins were searched with the learned potential OrbMol-v2. The lowest few of each spin were then relaxed in PBE0-D3(BJ), which also gave the harmonic vibrations. That used x2c-TZVPPall on C and H, and the energies' basis on other atoms.", "energies": "Single points on those structures, each with a search for lower electronic states, in x2c-TZVPPall (quadruple zeta from K on) with added diffuse functions, and with no counterpoise correction. Open shells are unrestricted, and so is a singlet where that lowers it. Each species has the spin that is lowest in ωB97M-V, which is the main method. ωB97M(2) is a double hybrid. Its second-order term can fail badly for a partly filled d shell, above all in the first row.", "CCSD(T)": "On restricted Hartree–Fock orbitals, in x2c-TZVPPall, plus MP2's change on going to x2c-QZVPPall with added diffuse functions. Hf to Hg instead have cc-pwCVTZ-PP and cc-pwCVQZ-PP, with core potentials. The valence is correlated, with any shells just under it, and the rest is frozen. It isn't extrapolated to a complete basis.", "thermal_terms": "An ideal gas at 1 bar, of rigid rotors with PBE0-D3(BJ)'s unscaled harmonic vibrations. The entropy of modes under about 100 cm⁻¹ is damped by Grimme's formula. Only one conformer counts, so entropies and free energies of floppy molecules are rough. All the methods share these terms, and the spin–orbit shift.", "charges_and_bond_orders": "Intrinsic charges and spin populations come from the DFT code's own form of intrinsic atomic orbitals, and bond orders are Wiberg–Mayer indices in similar orbitals.", "spin_orbit_coupling": "Its shift is that of self-consistent two-component PBE0, in a triple-zeta basis with spin–orbit core potentials on heavy atoms. A light degenerate radical has its first-order lowering instead, and a free F, Cl or Br atom has its hydride's shift plus that lowering (an atom's from the DFT code's built-in PBE atom)."}, "check_against_measurements": "This reaction counts as unchecked, as the check had too few cases like it. On 30 measured transition metals' bond enthalpies (nearly all to F, Cl or methyl, and none of them to Zr or Hf), ωB97M-V is off by a mean of 18 kJ/mol (4.8%), and passes the marks that were set beforehand.", "check_of_the_search": "Of 139 random reactions that were searched again, with 2.5 times the effort and other random starts, 0 of 263 species and 2 of 32 saddles came out over 4 kJ/mol lower. The largest fall in a barrier was 41 kJ/mol (13%). The reaction enthalpies moved by a mean of 0.1 kJ/mol (0.04%). That leaves out 1 whose repeat hadn't ended.", "doubts": ["Some of these results are doubtful; see the notes after them."], "products_less_reactants": {"enthalpy_at_298_K_kJ_per_mol": {"ωB97M-V": 412.7, "PBE0-D3(BJ)": 440.0, "r²SCAN-D4": 455.7, "ωB97M(2)": 434.3, "CCSD(T)": 425.1}, "agreement": "The 5 values agree on its sign. They span 43 kJ/mol, or 10% of ωB97M-V's.", "its_parts_kJ_per_mol": {"ωB97M-V electronic energy": 435.2, "spin–orbit shift": -22.0, "PBE0-D3(BJ) zero-point energy": -2.5, "heating to 298 K": 2.1}, "PBE0-D3(BJ)_entropy_at_298_K_J_per_mol_K": 122, "ωB97M-V_Gibbs_energy_at_1_bar_kJ_per_mol": {"298 K": 376, "500 K": 351, "700 K": 325}, "D3(BJ)_dispersion's_part_of_PBE0's_value_kJ_per_mol": 5.9}, "the_broken_bond_in_PBE0-D3(BJ)": {"ligand": "Br", "distances_Å": {"Hf–Br": 2.453}, "bond_order": 1.1, "relaxed_force_constant_N_per_m": 213, "ligand's_intrinsic_charge_e": -0.3, "ligand's_Bader_charge_e": -0.61, "electronic_energy_to_part_the_unrelaxed_fragments_kJ_per_mol": 477, "their_relaxation_afterwards_kJ_per_mol": {"the rest": -17, "the ligand": 0}}, "ceilings_on_the_rate": {"method": "A rough ceiling, as no path was searched: the equilibrium constant, times the rate at which the two products would rejoin if every collision of hard spheres 5 Å across did so, and at most kT/h. A barrier to rejoining, a change of spin or the need to line up makes the real rate lower, perhaps by powers of ten. It's the forward rate alone, in the high-pressure limit, so a small molecule at a reactor's pressure can be far slower, and a surface far faster. The rates aren't checked against measurements, and an error of 10 kJ/mol changes one 8-fold at 300 °C. The methods share their entropies, whose error can be tenfold too, and isn't in the spread.", "200 °C": {"log10_of_the_rate_per_s": {"ωB97M-V": -29.4, "PBE0-D3(BJ)": -32.4, "r²SCAN-D4": -34.2, "ωB97M(2)": -31.8, "CCSD(T)": -30.8}, "spread_across_methods_in_powers_of_ten": 4.7, "in_ωB97M-V": {"set_by": "the products' parting", "ΔH_kJ_per_mol": 413, "log10_of_the_prefactor_of_exp(−ΔH/RT)_per_s": 16.2}}, "300 °C": {"log10_of_the_rate_per_s": {"ωB97M-V": -21.5, "PBE0-D3(BJ)": -24.0, "r²SCAN-D4": -25.4, "ωB97M(2)": -23.4, "CCSD(T)": -22.6}, "spread_across_methods_in_powers_of_ten": 3.9, "in_ωB97M-V": {"set_by": "the products' parting", "ΔH_kJ_per_mol": 413, "log10_of_the_prefactor_of_exp(−ΔH/RT)_per_s": 16.2}}, "400 °C": {"log10_of_the_rate_per_s": {"ωB97M-V": -15.9, "PBE0-D3(BJ)": -18.0, "r²SCAN-D4": -19.2, "ωB97M(2)": -17.6, "CCSD(T)": -16.9}, "spread_across_methods_in_powers_of_ten": 3.3, "in_ωB97M-V": {"set_by": "the products' parting", "ΔH_kJ_per_mol": 413, "log10_of_the_prefactor_of_exp(−ΔH/RT)_per_s": 16.1}}}, "species": [{"species": "HfBr3", "name": "hafnium tribromide", "formula": "Br3Hf", "spin": "doublet", "⟨S²⟩_in_ωB97M-V": 0.751, "starts_relaxed": {"by the learned potential": 16, "by DFT, until clearly higher": 5}, "in_PBE0-D3(BJ)": {"bonds_to_the_centre": [{"ligand": "Br", "count": 3, "distances_Å": {"Hf–Br": 2.452}, "bond_order": 1.1, "relaxed_force_constant_N_per_m": 214, "ligand's_intrinsic_charge_e": -0.3}], "angles_degrees": {"Br–Hf–Br": [120]}, "centre's_charge_e": {"intrinsic": 0.89, "Bader": 1.82}, "centre's_intrinsic_spin_population": 1.06, "dipole_moment_D": 0.01, "highest_filled_level_eV": -6.07, "orbital_gap_eV": 3.65, "zero_point_energy_kJ_per_mol": 5.6, "entropy_at_298_K_J_per_mol_K": 375, "strongest_harmonic_infrared_bands_[cm⁻¹,km/mol]": [[276, 95]], "atoms_Å": "Hf 0.000 0.000 0.000; Br 1.179 -1.438 -1.599; Br 0.042 2.436 -0.280; Br -1.212 -0.999 1.884"}}, {"species": "HfBr2", "name": "hafnium dibromide", "formula": "Br2Hf", "spin": "singlet", "⟨S²⟩_in_ωB97M-V": 0.243, "spins_tried": ["singlet", "triplet"], "electronic_energies_of_other_low_spins_over_this_one_kJ_per_mol": {"triplet": {"ωB97M-V": 47.8, "PBE0-D3(BJ)": 22.5, "r²SCAN-D4": 14.5, "ωB97M(2)": 36.5}}, "starts_relaxed": {"by the learned potential": 18, "by DFT, until clearly higher": 6}, "in_PBE0-D3(BJ)": {"bonds_to_the_centre": [{"ligand": "Br", "count": 2, "distances_Å": {"Hf–Br": 2.46}, "bond_order": 1.04, "relaxed_force_constant_N_per_m": 204, "ligand's_intrinsic_charge_e": -0.33}], "angles_degrees": {"Br–Hf–Br": [180]}, "centre's_charge_e": {"intrinsic": 0.67, "Bader": 1.31}, "centre's_intrinsic_spin_population": 0.0, "dipole_moment_D": 0.01, "highest_filled_level_eV": -6.15, "orbital_gap_eV": 3.5, "zero_point_energy_kJ_per_mol": 3.0, "entropy_at_298_K_J_per_mol_K": 322, "strongest_harmonic_infrared_bands_[cm⁻¹,km/mol]": [[273, 78]], "atoms_Å": "Hf 0.000 0.000 0.000; Br 2.298 -0.217 0.850; Br -2.303 0.202 -0.841"}}, {"species": "Br", "name": "bromine atom", "formula": "Br", "smiles": "[Br]", "spin": "doublet", "⟨S²⟩_in_ωB97M-V": 0.752}], "notes_on_the_results": {"doubts": ["In ωB97M-V, HfBr2 is a mixture of spins (⟨S²⟩ is 0.24, against 0.00 for a pure singlet), and its energy isn't corrected for that."]}, "run_times": ["search over shapes, conformers and spins, with the learned potential OrbMol-v2, 2 runs (3 to 4 atoms): 12 s each on 4 vCPUs (AMD EPYC).", "PBE0-D3(BJ) relaxations and vibrations, in the DFT code, 3 runs (1 to 4 atoms): 7 to 3,027 s each on 4 vCPUs (AMD EPYC, Intel Xeon).", "single points in four functionals, with PBE0's charges and bond orders, in the DFT code, 4 runs (1 to 4 atoms): 12 to 629 s each on 4 vCPUs (AMD EPYC, Intel Xeon).", "PBE0 single points without and with spin–orbit coupling, in the DFT code, 3 runs (2 to 4 atoms): 3 to 85 s each on 4 vCPUs (AMD EPYC).", "CCSD(T) in a triple-zeta basis, and MP2 in a quadruple-zeta one, in the DFT code (4 atoms): 277 s on 16 vCPUs (AMD EPYC).", "CCSD(T) in a triple-zeta basis, and MP2 in a quadruple-zeta one, in the DFT code (3 atoms): 37 s on 8 vCPUs (AMD EPYC).", "CCSD(T) in a triple-zeta basis, and MP2 in a quadruple-zeta one, in the DFT code (1 atoms): 4 s on 4 vCPUs (AMD EPYC).", "PBE0-D3(BJ) single points of the two unrelaxed fragments, in the DFT code (3 atoms): 72 s on 4 vCPUs (AMD EPYC)."]}